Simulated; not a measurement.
{"material": "amorphous Si₀.₇Hf₀.₃O₂ on Ga₂AsP", "family": "amorphous insulators on silicon, germanium and other cubic channels", "design": {"channel": "Ga2AsP", "host": "Si", "guest": "Hf", "share": 0.3, "nitrogen": 0}, "what": "one periodic stack of amorphous Si₀.₇Hf₀.₃O₂ and Ga₂AsP(001), with two interfaces", "formula": "Ga48Hf13As20O100P20Si31", "method": "A stack is periodic, with two abrupt interfaces on Ga₂AsP(001), and has no native oxide, interlayer, hydrogen or fixed charge. Both of the channel's faces end in Ga. The insulator has just enough extra anions to take the electrons of the faces' cut bonds. The channel is an unstrained, ordered cell of eight atoms, and not a random alloy. The insulator was melted and quenched between the faces by the learned potential PET-MAD, with every mass set to 25 u, under restraints that keep the channel whole, its back bonds free of anions, the anions apart and the film unpolarised. Then r²SCAN relaxed it for up to about eight steps at one k-point, with the channel's inner planes held, and lined up the two sides by the potentials at their atoms. The insulator's edges are medians over 6 cells of the glass alone, which PET-MAD quenched and r²SCAN relaxed. They are from PBE0 with 1/ε∞ of exact exchange, in one snapshot of PET-MAD's zero-point and 300 K vibrations. The channel's edges are HSE06's at r²SCAN's lattice, with the valence edge raised as spin–orbit coupling raises r²SCAN's. The code is our DFT code, but for the channel's lattice and spin–orbit shift and the glass's ε∞, which are VASP's.", "check_against_measurements": {"summary": "This method failed its check, against internal photoemission from one group on 12 channels and photoemission from seven groups on silicon. Between channels, a change in the insulator's conduction edge over the channel's valence edge was 0.68 eV off (root mean square), where 0.5 was allowed and predicting no change gives 0.70. A change of insulator was 0.69 eV off for electrons, against 0.64, and 0.87 for holes, against 0.92. Without silica, both were about twice as far off as predicting no change. Against internal photoemission, the conduction edges of insulators other than silica lay 0.5 eV too low on silicon, on average, and 0.5 eV too high on germanium. Barriers for holes were 0.7 eV too high on average, and Al₂O₃'s and HfO₂'s on silicon 0.9 to 2.3 eV too high. Nine of the alloy channels weren't compared, SiGe among them. The channel's gap, which the barrier for electrons subtracts, is unchecked, as are the density, the permittivity and the bonds.", "properties": {}}, "caveats": ["The potential feels no long-range field, and it sets where the ions near the interface end up, and so the interface's dipole. Melting eight pairs again in r²SCAN moved their mean barriers by up to 0.7 eV, and the standard errors leave that out.", "A stack has a gap if r²SCAN gives it over 0.3 eV at its one k-point. The others are averaged in, and the mean is unsound if they are the majority.", "By our own rule, a cell is partly crystallised if its cations' strongest Bragg peak is over half a perfect crystal's. Glassy ones have 0.15 to 0.4 of it, and some lie between.", "The hybrid's gaps of these glasses can miss those of real films by about 2 eV either way. Silica's is 9.9 eV against a measured 8.9 (Afanas'ev and Stesmans, 2000)."], "this_stack": {"electron_barrier_ev": 2.755, "hole_barrier_ev": 3.876, "r2scan_gap_at_one_k_point_ev": 1.603}, "mean_of_all_stacks": {"electron_barrier_ev": 2.829, "hole_barrier_ev": 3.803, "percent_with_a_gap": 100.0}, "partly_crystallised": false, "strongest_bragg_peak_of_the_cations": 0.167, "mean_atom_of_the_channel_faces": {"bonds_to_insulator_anions": 1.938, "bonds_to_insulator_cations": 0.125, "bonds_along_the_face": 0.0, "share_with_under_four_bonds": 0.062}, "largest_force_left_ev_angstrom": 0.112, "quench_ps": 13.8, "structure_from_learned_potential": {"lattice_angstrom": [[11.115, 0.0, 0.0], [0.0, 11.115, 0.0], [0.0, 0.0, 32.059]], "sites_fractional": [["Ga", 0.0484, 0.0197, 0.4341], ["Ga", 0.2569, 0.2258, 0.4444], ["Ga", 0.0355, 0.5353, 0.4316], ["Ga", 0.2549, 0.7569, 0.4238], ["Ga", 0.4684, 0.9635, 0.4343], ["Ga", 0.7532, 0.2619, 0.4363], ["Ga", 0.5428, 0.4991, 0.4349], ["Ga", 0.7363, 0.7409, 0.436], ["P", 0.1379, 0.3726, 0.3986], ["As", 0.3837, 0.1268, 0.3922], ["P", 0.1309, 0.8817, 0.3852], ["As", 0.392, 0.6156, 0.3929], ["P", 0.6362, 0.3719, 0.387], ["As", 0.8908, 0.1329, 0.3954], ["P", 0.6249, 0.874, 0.394], ["As", 0.8799, 0.6322, 0.3902], ["Ga", 0.0099, 0.2554, 0.3495], ["Ga", 0.2522, 0.0086, 0.3458], ["Ga", 0.0073, 0.7546, 0.3456], ["Ga", 0.2518, 0.4975, 0.35], ["Ga", 0.5085, 0.2512, 0.3468], ["Ga", 0.7543, 0.0075, 0.3507], ["Ga", 0.5078, 0.7482, 0.3476], ["Ga", 0.7516, 0.5037, 0.3463], ["P", 0.125, 0.125, 0.3034], ["As", 0.375, 0.375, 0.3034], ["P", 0.125, 0.625, 0.3034], ["As", 0.375, 0.875, 0.3034], ["P", 0.625, 0.125, 0.3034], ["As", 0.875, 0.375, 0.3034], ["P", 0.625, 0.625, 0.3034], ["As", 0.875, 0.875, 0.3034], ["Ga", 0.0044, 0.0, 0.26], ["Ga", 0.2456, 0.25, 0.26], ["Ga", 0.0044, 0.5, 0.26], ["Ga", 0.2456, 0.75, 0.26], ["Ga", 0.5044, 0.0, 0.26], ["Ga", 0.7456, 0.25, 0.26], ["Ga", 0.5044, 0.5, 0.26], ["Ga", 0.7456, 0.75, 0.26], ["P", 0.125, 0.375, 0.2167], ["As", 0.375, 0.125, 0.2167], ["P", 0.125, 0.875, 0.2167], ["As", 0.375, 0.625, 0.2167], ["P", 0.625, 0.375, 0.2167], ["As", 0.875, 0.125, 0.2167], ["P", 0.625, 0.875, 0.2167], ["As", 0.875, 0.625, 0.2167], ["Ga", 0.0044, 0.25, 0.1734], ["Ga", 0.2456, 0.0, 0.1734], ["Ga", 0.0044, 0.75, 0.1734], ["Ga", 0.2456, 0.5, 0.1734], ["Ga", 0.5044, 0.25, 0.1734], ["Ga", 0.7456, 0.0, 0.1734], ["Ga", 0.5044, 0.75, 0.1734], ["Ga", 0.7456, 0.5, 0.1734], ["P", 0.125, 0.125, 0.13], ["As", 0.375, 0.375, 0.13], ["P", 0.125, 0.625, 0.13], ["As", 0.375, 0.875, 0.13], ["P", 0.625, 0.125, 0.13], ["As", 0.875, 0.375, 0.13], ["P", 0.625, 0.625, 0.13], ["As", 0.875, 0.875, 0.13], ["Ga", 0.0059, 0.9984, 0.0873], ["Ga", 0.2486, 0.2521, 0.0859], ["Ga", 0.0032, 0.5027, 0.0865], ["Ga", 0.2382, 0.7559, 0.0842], ["Ga", 0.4956, 0.009, 0.0887], ["Ga", 0.7405, 0.2588, 0.0876], ["Ga", 0.5063, 0.4949, 0.0868], ["Ga", 0.7516, 0.7447, 0.0882], ["P", 0.1338, 0.3895, 0.041], ["As", 0.3758, 0.1311, 0.0405], ["P", 0.1081, 0.8777, 0.0396], ["As", 0.373, 0.6184, 0.0464], ["P", 0.6241, 0.3734, 0.0406], ["As", 0.8696, 0.1296, 0.0465], ["P", 0.626, 0.8811, 0.0519], ["As", 0.87, 0.6176, 0.0426], ["Ga", 0.0243, 0.2372, 0.0122], ["Ga", 0.2297, 0.0125, 0.0023], ["Ga", 0.9984, 0.7181, 0.9933], ["Ga", 0.2372, 0.5345, 0.9941], ["Ga", 0.518, 0.24, 0.9942], ["Ga", 0.7268, 0.0079, 0.0082], ["Ga", 0.5124, 0.7489, 0.0144], ["Ga", 0.7317, 0.5107, 0.9957], ["O", 0.0112, 0.4276, 0.6363], ["Hf", 0.0306, 0.0516, 0.7935], ["Si", 0.2206, 0.6416, 0.8014], ["O", 0.2912, 0.5131, 0.9398], ["Hf", 0.1292, 0.5835, 0.6289], ["Si", 0.5721, 0.6951, 0.9403], ["Si", 0.2685, 0.1601, 0.7369], ["O", 0.9831, 0.5484, 0.4892], ["O", 0.5929, 0.5464, 0.8316], ["O", 0.93, 0.8101, 0.5643], ["O", 0.7709, 0.4221, 0.9501], ["O", 0.1829, 0.0873, 0.8977], ["Si", 0.6423, 0.2199, 0.72], ["O", 0.9319, 0.6399, 0.6203], ["O", 0.1456, 0.6545, 0.4493], ["O", 0.4409, 0.3649, 0.559], ["Hf", 0.3069, 0.9228, 0.5179], ["O", 0.2602, 0.6964, 0.6102], ["Si", 0.6613, 0.8611, 0.8678], ["O", 0.3192, 0.9025, 0.6426], ["O", 0.52, 0.567, 0.9261], ["Si", 0.4296, 0.9547, 0.8314], ["Si", 0.0423, 0.6674, 0.7291], ["Si", 0.5904, 0.4556, 0.6748], ["O", 0.5018, 0.3271, 0.8167], ["O", 0.9811, 0.7362, 0.868], ["Hf", 0.2415, 0.3767, 0.5456], ["Si", 0.3866, 0.7909, 0.7583], ["Si", 0.7016, 0.0704, 0.9313], ["O", 0.0624, 0.3439, 0.8459], ["O", 0.8523, 0.3005, 0.5903], ["O", 0.2926, 0.3043, 0.6088], ["O", 0.8886, 0.5173, 0.8039], ["O", 0.9126, 0.695, 0.9465], ["O", 0.1212, 0.6962, 0.7701], ["O", 0.5324, 0.412, 0.4831], ["Si", 0.4897, 0.2026, 0.792], ["O", 0.4939, 0.7404, 0.6275], ["O", 0.7419, 0.1032, 0.6283], ["O", 0.3021, 0.9703, 0.9549], ["O", 0.5843, 0.1224, 0.6889], ["O", 0.0817, 0.9074, 0.8245], ["Si", 0.5319, 0.4284, 0.8499], ["Si", 0.7417, 0.3467, 0.9083], ["O", 0.9906, 0.2177, 0.9137], ["O", 0.393, 0.8585, 0.5658], ["O", 0.5655, 0.2018, 0.5256], ["O", 0.3529, 0.9455, 0.8737], ["O", 0.2024, 0.257, 0.7081], ["Si", 0.9222, 0.189, 0.7208], ["O", 0.7947, 0.9874, 0.9576], ["O", 0.1182, 0.9387, 0.6875], ["Si", 0.6131, 0.0852, 0.4994], ["Si", 0.0166, 0.8373, 0.6831], ["Hf", 0.1441, 0.31, 0.653], ["O", 0.464, 0.0942, 0.8243], ["O", 0.3972, 0.442, 0.8761], ["O", 0.5108, 0.1867, 0.6152], ["O", 0.5717, 0.9521, 0.6334], ["O", 0.6599, 0.1349, 0.4552], ["Si", 0.1005, 0.1313, 0.5583], ["Hf", 0.141, 0.6244, 0.5132], ["O", 0.6136, 0.1785, 0.7674], ["Si", 0.876, 0.7709, 0.6082], ["O", 0.4729, 0.7826, 0.961], ["Si", 0.6167, 0.8136, 0.6381], ["O", 0.1479, 0.6644, 0.9909], ["O", 0.3469, 0.8613, 0.4564], ["O", 0.7129, 0.0072, 0.5237], ["O", 0.2206, 0.4728, 0.661], ["Hf", 0.9041, 0.1551, 0.6137], ["O", 0.2008, 0.314, 0.9173], ["O", 0.2654, 0.5044, 0.5041], ["O", 0.7592, 0.8032, 0.8376], ["O", 0.937, 0.0553, 0.7411], ["O", 0.7856, 0.5302, 0.5555], ["O", 0.0463, 0.5378, 0.9029], ["O", 0.4907, 0.4154, 0.6397], ["Si", 0.9318, 0.6354, 0.9008], ["O", 0.2995, 0.8162, 0.7191], ["O", 0.5596, 0.5782, 0.6998], ["O", 0.9777, 0.2019, 0.6738], ["O", 0.7388, 0.2049, 0.9212], ["O", 0.9524, 0.786, 0.7258], ["O", 0.3834, 0.2209, 0.7589], ["O", 0.803, 0.7544, 0.4889], ["Si", 0.1294, 0.1921, 0.9258], ["O", 0.1341, 0.5153, 0.5684], ["Hf", 0.0205, 0.4306, 0.7835], ["O", 0.4893, 0.0048, 0.491], ["O", 0.84, 0.3444, 0.871], ["O", 0.5893, 0.3519, 0.7105], ["Si", 0.4238, 0.4591, 0.9273], ["O", 0.1515, 0.8578, 0.9038], ["O", 0.0187, 0.5269, 0.7301], ["O", 0.7846, 0.2271, 0.7154], ["O", 0.5226, 0.7793, 0.7447], ["O", 0.7171, 0.6583, 0.7581], ["O", 0.5419, 0.8682, 0.8396], ["O", 0.7191, 0.4666, 0.6517], ["Hf", 0.8614, 0.9074, 0.5181], ["O", 0.6122, 0.3745, 0.8879], ["Si", 0.4406, 0.3134, 0.6086], ["O", 0.6453, 0.6543, 0.9843], ["O", 0.0971, 0.1753, 0.6082], ["Si", 0.2662, 0.9266, 0.688], ["O", 0.1835, 0.1139, 0.7749], ["O", 0.9293, 0.8645, 0.6445], ["O", 0.669, 0.996, 0.8897], ["O", 0.7993, 0.3777, 0.4731], ["Si", 0.6017, 0.0925, 0.6398], ["O", 0.9638, 0.0702, 0.5589], ["O", 0.1865, 0.5016, 0.8123], ["Hf", 0.801, 0.5392, 0.4959], ["O", 0.1934, 0.7896, 0.5206], ["O", 0.0958, 0.7047, 0.6811], ["O", 0.2098, 0.0426, 0.5482], ["O", 0.3619, 0.8999, 0.7911], ["O", 0.3151, 0.0499, 0.7078], ["O", 0.4565, 0.3467, 0.9565], ["O", 0.7304, 0.7827, 0.6074], ["Si", 0.4784, 0.3104, 0.5116], ["Si", 0.6235, 0.6943, 0.7224], ["Si", 0.2519, 0.9618, 0.9084], ["Si", 0.3654, 0.7962, 0.6105], ["O", 0.9724, 0.9479, 0.4765], ["O", 0.9808, 0.276, 0.7569], ["O", 0.1738, 0.0942, 0.4609], ["O", 0.6461, 0.7662, 0.9063], ["O", 0.3419, 0.2703, 0.4958], ["O", 0.8108, 0.5857, 0.8806], ["O", 0.2074, 0.7067, 0.8464], ["O", 0.1249, 0.1497, 0.9762], ["O", 0.9439, 0.1432, 0.8367], ["O", 0.6588, 0.6021, 0.4569], ["O", 0.116, 0.2589, 0.5337], ["O", 0.3499, 0.6638, 0.7811], ["Hf", 0.7516, 0.6271, 0.8201], ["Si", 0.1029, 0.8063, 0.8595], ["Hf", 0.1814, 0.4548, 0.8798], ["O", 0.6702, 0.7794, 0.6839], ["Si", 0.9552, 0.2588, 0.8659], ["Hf", 0.8466, 0.4679, 0.6097], ["O", 0.6055, 0.1002, 0.9734]]}, "structure_after_r2scan": {"lattice_angstrom": [[11.115, 0.0, 0.0], [0.0, 11.115, 0.0], [0.0, 0.0, 32.059]], "sites_fractional": [["Ga", 0.0379, 0.0175, 0.4323], ["Ga", 0.2481, 0.2242, 0.4423], ["Ga", 0.0254, 0.5317, 0.4298], ["Ga", 0.2465, 0.7538, 0.4234], ["Ga", 0.4602, 0.9608, 0.4328], ["Ga", 0.7436, 0.2602, 0.4344], ["Ga", 0.5334, 0.4977, 0.434], ["Ga", 0.73, 0.7384, 0.4349], ["P", 0.132, 0.3717, 0.397], ["As", 0.3788, 0.1252, 0.3913], ["P", 0.1252, 0.8799, 0.3843], ["As", 0.3864, 0.6157, 0.3924], ["P", 0.6286, 0.3715, 0.3858], ["As", 0.8841, 0.1329, 0.3944], ["P", 0.6197, 0.8728, 0.3933], ["As", 0.8736, 0.6319, 0.3887], ["Ga", 0.0075, 0.2534, 0.3489], ["Ga", 0.249, 0.0063, 0.3457], ["Ga", 0.0044, 0.7518, 0.345], ["Ga", 0.2488, 0.4967, 0.3495], ["Ga", 0.5049, 0.2479, 0.3462], ["Ga", 0.75, 0.005, 0.3506], ["Ga", 0.5057, 0.7462, 0.3474], ["Ga", 0.7475, 0.5013, 0.346], ["P", 0.125, 0.125, 0.3034], ["As", 0.375, 0.375, 0.3034], ["P", 0.125, 0.625, 0.3034], ["As", 0.375, 0.875, 0.3034], ["P", 0.625, 0.125, 0.3034], ["As", 0.875, 0.375, 0.3034], ["P", 0.625, 0.625, 0.3034], ["As", 0.875, 0.875, 0.3034], ["Ga", 0.0044, 0.0, 0.26], ["Ga", 0.2456, 0.25, 0.26], ["Ga", 0.0044, 0.5, 0.26], ["Ga", 0.2456, 0.75, 0.26], ["Ga", 0.5044, 0.0, 0.26], ["Ga", 0.7456, 0.25, 0.26], ["Ga", 0.5044, 0.5, 0.26], ["Ga", 0.7456, 0.75, 0.26], ["P", 0.125, 0.375, 0.2167], ["As", 0.375, 0.125, 0.2167], ["P", 0.125, 0.875, 0.2167], ["As", 0.375, 0.625, 0.2167], ["P", 0.625, 0.375, 0.2167], ["As", 0.875, 0.125, 0.2167], ["P", 0.625, 0.875, 0.2167], ["As", 0.875, 0.625, 0.2167], ["Ga", 0.0044, 0.25, 0.1734], ["Ga", 0.2456, 0.0, 0.1734], ["Ga", 0.0044, 0.75, 0.1734], ["Ga", 0.2456, 0.5, 0.1734], ["Ga", 0.5044, 0.25, 0.1734], ["Ga", 0.7456, 0.0, 0.1734], ["Ga", 0.5044, 0.75, 0.1734], ["Ga", 0.7456, 0.5, 0.1734], ["P", 0.125, 0.125, 0.13], ["As", 0.375, 0.375, 0.13], ["P", 0.125, 0.625, 0.13], ["As", 0.375, 0.875, 0.13], ["P", 0.625, 0.125, 0.13], ["As", 0.875, 0.375, 0.13], ["P", 0.625, 0.625, 0.13], ["As", 0.875, 0.875, 0.13], ["Ga", 0.0058, 0.9978, 0.0869], ["Ga", 0.2491, 0.2501, 0.0856], ["Ga", 0.0028, 0.5017, 0.086], ["Ga", 0.2375, 0.7544, 0.0844], ["Ga", 0.4968, 0.0073, 0.0881], ["Ga", 0.7398, 0.2583, 0.087], ["Ga", 0.5049, 0.495, 0.0862], ["Ga", 0.7517, 0.7431, 0.0877], ["P", 0.1332, 0.3865, 0.0406], ["As", 0.3718, 0.1244, 0.0393], ["P", 0.1034, 0.8711, 0.0389], ["As", 0.3693, 0.6167, 0.0448], ["P", 0.619, 0.3698, 0.0394], ["As", 0.8677, 0.1274, 0.0454], ["P", 0.6249, 0.8772, 0.0504], ["As", 0.8664, 0.613, 0.0411], ["Ga", 0.0234, 0.2341, 0.0114], ["Ga", 0.2256, 0.0035, 0.0013], ["Ga", 0.9928, 0.714, 0.9911], ["Ga", 0.2304, 0.5325, 0.9928], ["Ga", 0.5124, 0.2328, 0.9932], ["Ga", 0.7273, 0.0041, 0.0069], ["Ga", 0.5109, 0.7454, 0.0125], ["Ga", 0.7264, 0.5046, 0.9937], ["O", 0.9972, 0.4182, 0.6331], ["Hf", 0.0121, 0.0411, 0.7919], ["Si", 0.2049, 0.6339, 0.8009], ["O", 0.2802, 0.5037, 0.938], ["Hf", 0.1159, 0.5731, 0.6273], ["Si", 0.5609, 0.6824, 0.9384], ["Si", 0.2504, 0.1485, 0.7356], ["O", 0.972, 0.5443, 0.4872], ["O", 0.5788, 0.5367, 0.8298], ["O", 0.9179, 0.8041, 0.5633], ["O", 0.7574, 0.4086, 0.9487], ["O", 0.1835, 0.0827, 0.8965], ["Si", 0.6226, 0.2047, 0.7194], ["O", 0.9184, 0.6302, 0.6179], ["O", 0.1358, 0.6495, 0.4469], ["O", 0.4272, 0.3565, 0.5581], ["Hf", 0.2981, 0.9157, 0.517], ["O", 0.2458, 0.6879, 0.6082], ["Si", 0.646, 0.8509, 0.8652], ["O", 0.3069, 0.8919, 0.6419], ["O", 0.5102, 0.5512, 0.9268], ["Si", 0.4124, 0.9472, 0.8298], ["Si", 0.0285, 0.6547, 0.7284], ["Si", 0.5748, 0.4429, 0.6744], ["O", 0.4858, 0.3212, 0.8137], ["O", 0.9639, 0.727, 0.8661], ["Hf", 0.2279, 0.3666, 0.5436], ["Si", 0.3739, 0.7803, 0.7577], ["Si", 0.6937, 0.0594, 0.9302], ["O", 0.0527, 0.3315, 0.8446], ["O", 0.8372, 0.2925, 0.5878], ["O", 0.2768, 0.2906, 0.6066], ["O", 0.8763, 0.5087, 0.8024], ["O", 0.9009, 0.6856, 0.9452], ["O", 0.1086, 0.6888, 0.7685], ["O", 0.5174, 0.4124, 0.4824], ["Si", 0.4676, 0.1943, 0.7911], ["O", 0.4808, 0.7277, 0.6254], ["O", 0.7226, 0.097, 0.626], ["O", 0.292, 0.955, 0.9535], ["O", 0.5617, 0.1126, 0.6868], ["O", 0.0639, 0.8974, 0.8223], ["Si", 0.5188, 0.4182, 0.8484], ["Si", 0.7308, 0.3353, 0.9064], ["O", 0.9819, 0.2004, 0.9118], ["O", 0.3806, 0.8504, 0.565], ["O", 0.5598, 0.202, 0.5229], ["O", 0.3356, 0.9249, 0.8714], ["O", 0.1842, 0.2421, 0.7054], ["Si", 0.905, 0.1764, 0.719], ["O", 0.7913, 0.9801, 0.9558], ["O", 0.1054, 0.9241, 0.6865], ["Si", 0.6036, 0.0843, 0.4966], ["Si", 0.0016, 0.825, 0.6825], ["Hf", 0.1276, 0.2984, 0.6509], ["O", 0.4363, 0.0899, 0.8243], ["O", 0.3865, 0.4319, 0.8749], ["O", 0.4926, 0.1716, 0.6119], ["O", 0.559, 0.9391, 0.6323], ["O", 0.6468, 0.1338, 0.4517], ["Si", 0.0847, 0.1207, 0.5567], ["Hf", 0.1306, 0.6155, 0.5112], ["O", 0.5894, 0.1619, 0.7661], ["Si", 0.8631, 0.762, 0.6069], ["O", 0.465, 0.7731, 0.9591], ["Si", 0.6032, 0.8004, 0.6372], ["O", 0.14, 0.6587, 0.9834], ["O", 0.3393, 0.8593, 0.4548], ["O", 0.7048, 0.0046, 0.5194], ["O", 0.207, 0.4599, 0.658], ["Hf", 0.8852, 0.1469, 0.6119], ["O", 0.1855, 0.3079, 0.9164], ["O", 0.2484, 0.4902, 0.5001], ["O", 0.7448, 0.7942, 0.8347], ["O", 0.9265, 0.0417, 0.7378], ["O", 0.7736, 0.5227, 0.5542], ["O", 0.0313, 0.528, 0.9006], ["O", 0.476, 0.3994, 0.6391], ["Si", 0.918, 0.6262, 0.8996], ["O", 0.2886, 0.8017, 0.7175], ["O", 0.5419, 0.5654, 0.6989], ["O", 0.9568, 0.1954, 0.6716], ["O", 0.7283, 0.1917, 0.9163], ["O", 0.9362, 0.7716, 0.7246], ["O", 0.3629, 0.2141, 0.7574], ["O", 0.7953, 0.7496, 0.4879], ["Si", 0.1213, 0.1822, 0.9249], ["O", 0.1256, 0.5076, 0.5663], ["Hf", 0.0056, 0.4172, 0.7834], ["O", 0.4796, 0.0042, 0.4893], ["O", 0.8329, 0.337, 0.8703], ["O", 0.5771, 0.3394, 0.7099], ["Si", 0.4115, 0.4462, 0.9265], ["O", 0.1301, 0.8561, 0.9023], ["O", 0.0088, 0.5138, 0.7298], ["O", 0.7648, 0.2035, 0.7144], ["O", 0.5098, 0.7669, 0.7438], ["O", 0.704, 0.6425, 0.7566], ["O", 0.5318, 0.8697, 0.8351], ["O", 0.702, 0.4567, 0.6502], ["Hf", 0.8537, 0.9055, 0.5171], ["O", 0.6027, 0.3617, 0.8845], ["Si", 0.4244, 0.3002, 0.6074], ["O", 0.6417, 0.6489, 0.9811], ["O", 0.0789, 0.1638, 0.6064], ["Si", 0.2532, 0.9135, 0.6876], ["O", 0.1644, 0.1028, 0.7732], ["O", 0.9157, 0.8537, 0.6437], ["O", 0.6572, 0.9805, 0.8898], ["O", 0.7882, 0.379, 0.4701], ["Si", 0.5834, 0.0808, 0.6382], ["O", 0.9468, 0.0619, 0.5561], ["O", 0.171, 0.4939, 0.8115], ["Hf", 0.7899, 0.5382, 0.4949], ["O", 0.1888, 0.7798, 0.5165], ["O", 0.0803, 0.6916, 0.6799], ["O", 0.1919, 0.03, 0.5461], ["O", 0.3484, 0.8935, 0.7885], ["O", 0.2997, 0.038, 0.7071], ["O", 0.4441, 0.3305, 0.9538], ["O", 0.7173, 0.773, 0.606], ["Si", 0.4673, 0.3074, 0.5104], ["Si", 0.6089, 0.68, 0.7217], ["Si", 0.2396, 0.9511, 0.9073], ["Si", 0.3524, 0.7865, 0.6095], ["O", 0.9601, 0.9412, 0.4735], ["O", 0.9609, 0.2659, 0.7547], ["O", 0.163, 0.0937, 0.4576], ["O", 0.6223, 0.7469, 0.8998], ["O", 0.3328, 0.2632, 0.4941], ["O", 0.7965, 0.5762, 0.8795], ["O", 0.1901, 0.7004, 0.8456], ["O", 0.1201, 0.1426, 0.9752], ["O", 0.9273, 0.1355, 0.8344], ["O", 0.65, 0.6004, 0.4546], ["O", 0.1032, 0.248, 0.5319], ["O", 0.3354, 0.6554, 0.7813], ["Hf", 0.7378, 0.617, 0.8195], ["Si", 0.085, 0.7996, 0.8585], ["Hf", 0.1691, 0.4477, 0.8793], ["O", 0.6562, 0.7632, 0.6825], ["Si", 0.9449, 0.2475, 0.8652], ["Hf", 0.8306, 0.459, 0.6086], ["O", 0.6017, 0.0928, 0.9723]]}, "definitions": "The barrier for holes is the channel's valence edge less the insulator's, and that for electrons is the insulator's conduction edge less the channel's. By our own rule, the glass's valence edge passes over one filled level for every 20 anions, which in oxides usually puts it 0.2 to 0.7 eV under the highest, and with nitrogen can put it further. Its conduction edge passes over up to as many empty levels that are spread over fewer than ten atoms.", "run_times": ["r²SCAN and HSE06 on the channel's crystal in our DFT code (8 atoms): 49 s on 16 vCPUs (AMD EPYC).", "melt, quench and vibrations of the glass with PET-MAD, 6 runs (111 atoms): 2,100 to 2,562 s each on 4 vCPUs (AMD EPYC).", "r²SCAN relaxation of the glass in our DFT code, 6 runs (111 atoms): 136 to 384 s each on 16 vCPUs (AMD EPYC, Intel Xeon).", "levels of the glass in our DFT code, once with HSE06 and twice with dielectric-dependent PBE0, 6 runs (111 atoms): 381 to 595 s each on 16 vCPUs (AMD EPYC, Intel Xeon).", "melt and quench of the insulator on the channel with PET-MAD, 10 runs (232 atoms): 593 to 1,825 s each on 16 vCPUs (AMD EPYC, Intel Xeon).", "r²SCAN relaxation of the stack in our DFT code, 10 runs (232 atoms): 193 to 755 s each on 16 vCPUs (AMD EPYC, Intel Xeon)."]}